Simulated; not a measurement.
{"formula": "Ba2UZrO6", "space_group": "C2/m", "property": "refractive index and optical absorption", "method": {"name": "r²SCAN+U by independent particles, moved to HSE06's gap, without excitons, local fields, phonons or spin–orbit coupling", "program": "dft", "known_error": "We have no test on magnets, and in our tests on 54 other crystals with direct gaps over 1.2 eV, it missed the refractive index measured below the gap by 3% on average."}, "notes": ["In a magnet one shift for all transitions is crude, and those within an ion's own shell, which colour many such crystals, are missing. With uranium, spin–orbit coupling could lower the edge by anything from almost nothing to about 1.2 eV, and no value from this spectrum is corrected for that. If p, d or f levels of uranium form a band edge, spin–orbit coupling mixes them, which can brighten a weak or forbidden transition, though not one that parity forbids, and can shrink the spread between polarisations. r²SCAN+U misplaces the f levels of uranium, so the transitions from or to them are unreliable.", "Spin–orbit coupling, which is left out, splits a partly filled f shell, and may change the gap and this spectrum markedly.", "The onsets share the error of HSE06's gap. We have no test on such magnets, and in our tests on four magnetic dioxides of actinides HSE06 missed the measured gap by 0.3 eV on average.", "The remaining notes are on the crystal's structure and ground state.", "The ground state's moments on uranium are the spins alone, without the orbital moments that spin–orbit coupling brings. The real moments on uranium, and their order, may be quite different, or they may vanish.", "In our tests on UO₂, CeO₂ and CeF₃, the gap in r²SCAN+U was about 1 to 3 eV too narrow (against the measured gaps in Chen and Kaltsoyannis, J. Phys. Chem. C 126, 11426, 2022; Lukens et al., Chemical Science, 2023; and Itoh et al., Journal of Luminescence, 2009).", "With spin–orbit coupling a gap in r²SCAN+U is usually too narrow, so it needn't be nearer the real one than the gap without.", "r²SCAN+U can choose the wrong magnetic order, or give one to a crystal that really has none."], "structure": {"cell": {"a": 10.514, "b": 6.084, "c": 6.154, "beta": 125.23}, "sites": [["Ba", "4i", 0.2481, 0, 0.7424], ["U", "2a", 0, 0, 0], ["Zr", "2d", 0, 0.5, 0.5], ["O", "4i", 0.258, 0, 0.1959], ["O", "8j", 0.0351, 0.2562, 0.2954]], "relaxed_in": "r²SCAN+U (U = 1 eV on uranium)", "starting_structure": "a calculated one from the Alexandria database"}, "values": {"refractive_index_at_long_wavelengths": 2.08, "electronic_permittivity": 4.32, "refractive_index_at_589_nm": 2.16, "refractive_index_at_589_nm_by_polarisation": {"at 59° from a": 2.14, "at 24° from c": 2.16, "along b": 2.19}, "birefringence_at_long_wavelengths": 0.019, "birefringence_at_589_nm": 0.05, "abbe_number": null, "onset_of_direct_absorption_at_1_per_μm_eV": 2.47, "onset_above_band_gap_eV": 0.06, "onset_of_direct_absorption_at_10_per_μm_eV": 5.7, "direct_absorption_at_589_nm_per_μm": 0, "efficiency_of_an_ideal_solar_cell_0.5_μm_thick_by_direct_absorption_percent": 12.6}, "ground_state": {"method": "r²SCAN+U", "program": "dft", "energy_above_hull_meV_per_atom": 10, "magnetic_order": "antiferromagnetic"}, "notes_on_the_results": {"notes": ["Every transition is moved up by 0.79 eV, which makes the least direct gap 2.41 eV, as in HSE06. That is also its band gap.", "The transition across r²SCAN+U's least direct gap is forbidden or nearly so: its Kane energy 2|p|²/m is under 0.01 eV. No transition at that point up to 3.0 eV higher has a mean Kane energy of 1 eV.", "Some polarisation reaches 1 per μm at 2.43 eV, and at 2.86 eV all of them do, a spread of 0.44 eV. The first polarisation lies along b and the last perpendicular to the ab plane, 90° apart.", "Up to 9 eV, the mean ε₂, smoothed by 0.1 eV, has peaks of 0.84 at 2.9 eV, 5.5 at 7.1 eV and 5.9 at 8.6 eV.", "The mean index rises by 0.1190 from 656 to 486 nm, for an Abbe number of 9.8, which doesn't count, since the crystal absorbs at or near those wavelengths.", "Sunlight (AM1.5G) offers 7.4 mA/cm² above the band gap of 2.41 eV, of which a film 500 nm thick on a mirror, with no reflection at its front, absorbs 6.5. With only the radiative loss of a perfect absorber with that gap, a film's efficiency would be 12.6%."]}, "run_times": {"this_property": ["HSE06 single point with band energies, 2 runs (20 atoms, 24 k-points, bands at 2 k-points, spin-polarised): 7.3 to 8.6 min each on 16 vCPUs (Intel Xeon).", "PBEsol+U single point, 2 runs (20 atoms, 15 k-points, spin-polarised): 10 s to 2.0 min each on 4 vCPUs (AMD EPYC).", "PBEsol+U search for the lowest filling of the orbitals (20 atoms, 15 k-points, spin-polarised, light settings): 3.7 min on 4 vCPUs (Intel Xeon).", "r²SCAN+U single point with independent-particle optics, 2 runs (20 atoms, 108 k-points, spin-polarised): 55 s (1 k-point for the optics, 84 empty bands) and 38 min (120 empty bands, k·p interpolation between the k-points) on 16 vCPUs (Intel Xeon).", "Together these used 15 vCPU-hours."]}}